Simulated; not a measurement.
{"formula": "NiPdTeO6", "space_group": "P4_2nm", "property": "altermagnetism and spin splitting", "method": {"name": "r²SCAN+U (U = 2.4 eV on Ni)", "program": "dft", "known_error": "Its classing of a given order agreed with a second analysis for all 137 antiferromagnets in our tests, so it is as sure as the calculated order and structure."}, "notes": ["These values belong to the calculated collinear order, which may well not be the real one, and another order would have others.", "In the calculated order, spins are opposed in half of the Ni–Ni pairs at 4.58 Å and in half at 5.63 Å. The real crystal's pattern can be another.", "The values leave out spin–orbit coupling.", "The remaining notes are on the crystal's structure and ground state.", "In our tests on oxides of divalent Mn or Ni, the gap in r²SCAN with a U was mostly too narrow, by up to 1.8 eV.", "r²SCAN+U can choose the wrong magnetic order, or give one to a crystal that really has none."], "structure": {"cell": {"a": 4.581, "c": 9.201}, "sites": [["Ni", "2a", 0, 0, 0], ["Pd", "2a", 0, 0, 0.3327], ["Te", "2a", 0, 0, 0.6679], ["O", "4c", 0.1903, 0.1903, 0.5042], ["O", "4c", 0.1926, 0.1926, 0.829], ["O", "4c", 0.1997, 0.1997, 0.1664]], "relaxed_in": "r²SCAN+U (U = 2.4 eV on Ni)", "starting_structure": "a calculated one from the Alexandria database"}, "values": {"is_altermagnet": false, "largest_spin_moment_within_a_sphere_μB": 1.65, "best_other_order_less_best_altermagnet_meV_per_magnetic_atom": -1.6}, "ground_state": {"method": "r²SCAN+U", "program": "dft", "energy_above_hull_meV_per_atom": 0, "magnetic_order": "antiferromagnetic"}, "notes_on_the_results": {"notes": ["It isn't an altermagnet, since a translation takes one spin's atoms to the other's, which makes the two spins' bands the same at every k-point. Of the orders that were searched, the best altermagnet lies 1.6 meV per Ni higher."]}}